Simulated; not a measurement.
{"formula": "RbZnIF2", "space_group": "Cmcm", "property": "effective masses", "method": {"name": "r²SCAN+rVV10 without spin–orbit coupling or phonons, as the bare bands' conductivity masses, averaged over each edge's carriers at 300 K", "program": "The DFT code and BoltzTraP2 26.3.1", "known_error": "In our tests against HSE06 with spin–orbit coupling, r²SCAN's mean masses were 8% off for the electrons of 12 semiconductors and 13% off for the holes of nine, which were mostly too light."}, "notes": ["A carrier's mass is the harmonic mean over directions.", "The distance to the next band is the least at one k-point, among the states within 0.1 eV of the edge.", "Spin–orbit coupling on its heavy atoms can change the masses markedly.", "Values are capped at 50 mₑ. A heavier mass is only rough, and the interpolation's noise can make it far too light.", "Coordinates of k are in the reciprocal axes of the conventional cell.", "The remaining notes are on the crystal's structure and ground state.", "The gap of a halide in r²SCAN+rVV10 is typically 25 to 35% too narrow, by our tests.", "With spin–orbit coupling a gap in r²SCAN+rVV10 is usually too narrow, so it needn't be nearer the real one than the gap without."], "caution": "Some of these results are doubtful; see the notes after them.", "structure": {"cell": {"a": 6.7, "b": 13.595, "c": 5.688}, "sites": [["Rb", "4c", 0, 0.1081, 0.25], ["Zn", "4c", 0, 0.5396, 0.25], ["I", "4c", 0, 0.7291, 0.25], ["F", "8e", 0.3041, 0, 0]], "relaxed_in": "r²SCAN+rVV10", "starting_structure": "a calculated one from the Alexandria database"}, "values": {"electron_mass_mₑ": 0.48, "electron_masses_by_direction_mₑ": {"along b": 0.39, "along c": 0.47, "along a": 0.63}, "electron_density_of_states_mass_mₑ": 0.48, "effective_density_of_conduction_states_at_300_K_per_cm3": 8.3e+18, "conduction_bottom_at": "Γ", "distance_to_the_next_conduction_band_eV": 2.09, "hole_mass_mₑ": 2.0, "hole_masses_by_direction_mₑ": {"along a": 1.1, "along c": 1.6, "along b": "over 50"}, "hole_density_of_states_mass_mₑ": 4.6, "effective_density_of_valence_states_at_300_K_per_cm3": 2.5e+20, "valence_top_at": "zone-boundary point k = (0, 1, 0)", "distance_to_the_next_valence_band_eV": 0.0}, "ground_state": {"method": "r²SCAN+rVV10", "program": "dft", "energy_above_hull_meV_per_atom": 82, "magnetic_order": "none"}, "notes_on_the_results": {"notes": ["Holes, whose edge lies at the zone-boundary point k = (0, 1, 0): 1.13 mₑ along a, 1.58 along c and 140 along b, with a harmonic mean of 1.97. Their density-of-states mass, with all bands and valleys, is 4.62 mₑ. At the edge's own wavevector, the next band lies 0.20 eV lower. Among the states within 0.1 eV of the edge, that vertical distance falls to zero.", "With spin–orbit coupling the valence top is at Γ, so the holes' masses may differ from these."]}, "run_times": {"this_property": ["r²SCAN+rVV10 single point with band energies, 2 runs (10 atoms, 32 k-points): 18 s (bands at 45 k-points) and 20 s (bands at 39 k-points) on 4 vCPUs (Intel Xeon).", "r²SCAN+rVV10 single point with band energies, 4 runs (10 atoms, 32 k-points): from 12 s (bands at 320 k-points) to 30 s (bands at 265 k-points) on 16 vCPUs (Intel Xeon), summing to 89 s.", "BoltzTraP2, band interpolation and Boltzmann transport (10 atoms, 3 bands, 570 irreducible k-points): 13 s on 4 vCPUs (AMD EPYC).", "Together these used 27 vCPU-minutes."]}}